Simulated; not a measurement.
{"formula": "RaLaCrTiO6", "space_group": "F-43m", "property": "effective masses", "method": {"name": "r²SCAN+U without spin–orbit coupling or phonons, as the bare bands' conductivity masses, averaged over each edge's carriers at 300 K", "program": "The DFT code and BoltzTraP2 26.3.1"}, "notes": ["The distance to the next band is the least at one k-point, among the states within 0.1 eV of the edge.", "The masses are averaged over magnetic domains.", "The moments are held in their order, which a real crystal may have lost at 300 K. Another order, even of nearly the same energy, can halve or double a heavy mass.", "These masses can depend strongly on the U, and with the same U two codes differed by a quarter in one of our tests. Real carriers in such a crystal may hop as small polarons, which are left out.", "The remaining notes are on the crystal's structure and ground state.", "Nearly all the compounds of Ra from which the hull is built are copies of like elements' compounds, so a missing competing phase is likelier than usual.", "In our tests on oxides, the gap in r²SCAN with a U missed measured ones by 0.5 eV on average, and was about as often too wide as too narrow.", "r²SCAN+U can choose the wrong magnetic order, or give one to a crystal that really has none."], "caution": "Some of these results are doubtful; see the notes after them.", "values": {"electron_mass_mₑ": 1.0, "electron_density_of_states_mass_mₑ": 2.2, "effective_density_of_conduction_states_at_300_K_per_cm3": 8e+19, "distance_to_the_next_conduction_band_of_its_spin_eV": 0.32, "hole_mass_mₑ": 3.5, "hole_density_of_states_mass_mₑ": 4.3, "effective_density_of_valence_states_at_300_K_per_cm3": 2.3e+20, "distance_to_the_next_valence_band_of_its_spin_eV": 0.25}, "structure": {"cell": {"a": 7.941}, "sites": [["Ra", "4a", 0, 0, 0], ["La", "4b", 0.5, 0.5, 0.5], ["Cr", "4c", 0.25, 0.25, 0.25], ["Ti", "4d", 0.75, 0.75, 0.75], ["O", "24g", 0.5019, 0.25, 0.25]], "relaxed_in": "r²SCAN+U (U = 1 eV on Cr and 1.4 eV on Ti)", "starting_structure": "a guess, made by putting other elements into another crystal's structure, with its cell estimated from like compounds, by learned potentials and a fit to DFT's volumes"}, "ground_state": {"method": "r²SCAN+U", "program": "dft", "energy_above_hull_meV_per_atom": 64, "magnetic_order": "antiferromagnetic"}, "notes_on_the_results": {"notes": ["The magnetic cell is twice as large as the crystal's primitive cell. That folds the bands, so the next band can be the same one, brought from another wavevector."], "on_the_method": {"known_error": "We have no test on magnets or on bands as narrow as its holes', whose masses depend strongly on the functional and the U, and whose real carriers often hop as small polarons."}}, "run_times": {"this_property": ["r²SCAN+U single point with band energies, 6 runs (20 atoms, 216 k-points, spin-polarised): from 22 s (bands at 32 k-points) to 4.2 min (bands at 320 k-points) on 16 vCPUs, summing to 9.3 min.", "BoltzTraP2, band interpolation and Boltzmann transport (20 atoms, 14 bands, 289 irreducible k-points): 6 s on 4 vCPUs (Intel Xeon).", "Together these used 2.5 vCPU-hours."]}}